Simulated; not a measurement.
{"formula": "TaRhTe4", "space_group": "Pmn2_1", "property": "relaxed structure and formation energy", "method": {"name": "r²SCAN+rVV10", "program": "dft", "known_error": "On layered crystals in our tests, it missed measured formation enthalpies by 0.08 eV per atom and volumes by 1.9% on average. Its competing phases and elements may have used any of our builds. Put on one zero, their energies agreed within 0.13 meV per atom in nine of ten, but about one magnetic run in fifty ended in another state."}, "notes": ["A learned potential took the relaxation's first steps, and DFT finished it. No distortion of lower symmetry was looked for, except any that an order of spins or orbitals brings, so the crystal may be unstable against one.", "The values with spin–orbit coupling rest on a further run, with no atom moved. All the others leave it out.", "The hull is built from a list of measured and predicted phases of these elements, in the same method. Most of those were relaxed by a learned potential and then loosely by DFT, which in a few left the potential's cell as it was.", "In our tests the cohesive energies of 22 transition metals missed by 0.4 eV per atom on average, and a compound carries its elements' errors in proportion.", "The states at the Fermi level are averaged over about 0.1 eV.", "A label such as Rh1 counts that element's sites, in the structure's order.", "The formation energy is relative to fcc Rh, bcc Ta and trigonal Te.", "Our list of phases has no other structure of this formula, so none was compared."], "structure": {"cell": {"a": 3.778, "b": 12.67, "c": 13.324}, "sites": [["Rh", "2a", 0, 0.0343, 0], ["Rh", "2a", 0, 0.2516, 0.4927], ["Ta", "2a", 0, 0.5534, 0.0035], ["Ta", "2a", 0, 0.7679, 0.4921], ["Te", "2a", 0, 0.0652, 0.3987], ["Te", "2a", 0, 0.1762, 0.8505], ["Te", "2a", 0, 0.3507, 0.1064], ["Te", "2a", 0, 0.3916, 0.645], ["Te", "2a", 0, 0.5655, 0.3915], ["Te", "2a", 0, 0.693, 0.856], ["Te", "2a", 0, 0.848, 0.0935], ["Te", "2a", 0, 0.9108, 0.6369]], "relaxed_in": "r²SCAN+rVV10", "before_relaxation": {"source": "a calculated one from the Materials Project", "space_group": "Pmn2_1", "cell": {"a": 3.782, "b": 12.791, "c": 13.57}, "sites": [["Rh", "2a", 0, 0.0354, 0], ["Rh", "2a", 0, 0.2538, 0.493], ["Ta", "2a", 0, 0.553, 0.0043], ["Ta", "2a", 0, 0.7684, 0.4924], ["Te", "2a", 0, 0.0653, 0.4005], ["Te", "2a", 0, 0.1757, 0.8508], ["Te", "2a", 0, 0.3498, 0.1063], ["Te", "2a", 0, 0.3908, 0.6454], ["Te", "2a", 0, 0.5665, 0.3932], ["Te", "2a", 0, 0.6916, 0.8569], ["Te", "2a", 0, 0.8472, 0.0921], ["Te", "2a", 0, 0.9106, 0.6364]]}}, "values": {"formation_energy_eV_per_atom": -0.473, "energy_above_hull_meV_per_atom": 0, "cohesive_energy_eV_per_atom": 4.5, "band_gap_eV": 0.0, "states_at_fermi_level_per_eV_per_atom": 0.13, "unenhanced_sommerfeld_coefficient_mJ_per_K2_per_mol_of_atoms": 0.31, "density_g_per_cm3": 8.27, "volume_Å3_per_atom": 26.57, "magnetic_order": "none", "formation_energy_with_spin_orbit_eV_per_atom": -0.469, "band_gap_with_spin_orbit_eV": 0.0, "states_at_fermi_level_with_spin_orbit_per_eV_per_atom": 0.13, "dimensions_of_bonding": 2, "is_polar": true, "nearest_neighbours_Å": {"Rh–Te": 2.64, "Ta–Te": 2.64}, "neighbours": {"Rh1 and Rh2": "6 Te at 2.64 to 2.72 Å and 2 Ta at 3.11 to 3.14 Å [RhTe₆ octahedron, angles 79 to 110°]", "Ta1 and Ta2": "6 Te at 2.64 to 2.91 Å and 2 Rh at 3.11 to 3.14 Å [TaTe₆ octahedron, uneven bonds, angles 77 to 110°; more Te from 3.92 Å]", "Te1 and Te7": "3 Rh at 2.64 to 2.67 Å", "Te2 and Te4": "1 Rh at 2.68 to 2.70 Å and 2 Ta at 2.76 Å", "Te3 and Te5": "3 Ta at 2.84 to 2.91 Å", "Te6 and Te8": "1 Ta at 2.64 to 2.65 Å and 2 Rh at 2.72 Å"}, "shortest_distances_of_other_pairs_Å": {"Rh–Rh": 3.78, "Ta–Ta": 3.78}, "lowest_mixture_of_other_formulas": [{"formula": "RhTe2", "space_group": "C2/m", "share_of_atoms": 0.5, "formation_energy_eV_per_atom": -0.479, "structure_is_by_analogy": true}, {"formula": "TaTe2", "space_group": "C2/m", "share_of_atoms": 0.5, "formation_energy_eV_per_atom": -0.428, "structure_is_from": "the Materials Project"}], "energy_above_that_mixture_meV_per_atom": -19}, "notes_on_the_results": {"notes": ["Through its 6 Te, each Rh shares edges with 4 Rh and 2 Ta. Through its 6 Te, each Ta shares edges with 2 Rh and 4 Ta.", "The strongest bonds, judged by their lengths, form layers, and the shortest contact between those is Te–Te at 3.83 Å.", "The RhTe₂ in the mixture lies 24 meV per atom below a measured form, which is in space group Pa-3 (COD 4124648).", "No lower state came from starting with parallel spins.", "It has no gap, as the valence and conduction bands overlap, by at least 0.26 eV.", "With spin–orbit coupling it has no gap, as the valence and conduction bands overlap by at least 0.19 eV. Without it there is none, as they overlap by at least 0.26 eV. The two overlaps come from different k-points, so a change in them needn't all be the coupling's."]}, "run_times": {"relaxation_and_ground_state": ["The learned potential PET-MAD, first guess at the structure, which DFT may not use (24 atoms): 19 s on 4 vCPUs (AMD EPYC).", "r²SCAN+rVV10 single point, 4 runs (24 atoms): from 17 s (48 k-points, light settings) to 42 s (48 k-points, spin-polarised, light settings) on 16 vCPUs (AMD EPYC), summing to 2.1 min.", "r²SCAN+rVV10 relaxation, 2 runs (24 atoms): 1.9 min (56 k-points, 9 steps) and 2.1 min (144 k-points, 4 steps) on 16 vCPUs (AMD EPYC).", "r²SCAN+rVV10 single point with band energies, 3 runs (24 atoms, 99 k-points): from 39 s (bands at 15 k-points) to 1.7 min (bands at 94 k-points) on 16 vCPUs (AMD EPYC), summing to 3.1 min.", "r²SCAN+rVV10 single point with density of states (24 atoms, 32 k-points, 256-point k-mesh for the density of states): 95 s on 16 vCPUs (AMD EPYC).", "r²SCAN+rVV10+SOC single point with density of states (24 atoms, 32 k-points, 256-point k-mesh for the density of states): 60 min on 16 vCPUs (Intel Xeon).", "r²SCAN+rVV10+SOC single point with band energies (24 atoms, 32 k-points, bands at 15 k-points): 4.8 min on 16 vCPUs (Intel Xeon).", "Together these used 20 vCPU-hours."]}}